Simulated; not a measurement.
{"series": "H₂ molecules in amorphous In–Ga–Zn oxide (In:Ga:Zn = 2:1:1)", "what_changes": "the site", "about": "These values are gathered from the members' own records, and the series may have further members that aren't given here. A pair of members is compared in the methods that have both. The methods disagree on it if two put it in opposite orders, each by more than any stated margin, and it's otherwise too close to tell if one is within that margin. Signs are counted likewise. A percentage is null where the mean size is within the margin. Agreement between methods doesn't show that they're right.", "quantities": [{"quantity": "the formation energy at charge 0, where H₂ stays whole, in eV", "methods_and_checks": ["Plane-wave PAW DFT, in periodic amorphous cells of about 72 metal atoms that a learned potential quenched and r²SCAN relaxed. r²SCAN found the structures, and the hybrids are single points there. DD-PBE0 has 1/ε∞ of exact exchange, and HISS is a double range-separated hybrid. \"HSE06, relaxed\" is no single point, but has each structure converged again in HSE06. At each charge DFT relaxed starting structures about the site, and for a full shell that stayed there a learned potential proposed more. The lowest form at the site was taken, which needn't be the lowest in the cell. Where hops were searched, it then settled, step by step, into any lower minimum that it reaches with its electrons kept, either over less than 0.2 eV or, if that minimum is no hop away, by a way no higher than its lowest hop. Values are for the settled form unless they say otherwise. Only intact H₂ was searched, and a split pair may lie lower. Its turning is treated as a harmonic vibration, which is crude in a wide void. A formation energy has the Fermi level at the conduction edge, counts O from ½O₂ and H from ½H₂ at rest, and has Kumagai and Oba's correction for a charge's images. A level (q/q′) is the Fermi level at which those charges tie. Levels are counted from the same method's conduction edge in the perfect cell, with its atoms at rest, so a negative one is in the gap and a positive one in the band. A site that has no such form, as one that traps nothing, has no value. From each method's conduction edge, 29 levels lay on average 0.57 eV higher in r²SCAN than in the RPA with G₀W₀'s edge, and 0.40 higher in HSE06 (19 and 14% of G₀W₀'s gap). DD-PBE0's and HISS's differed from the RPA's by 2 and 5% of it (root mean squares), though their gaps are 17% wider. In a larger sample r²SCAN's offset from the RPA was about 60% greater in Ga₂O₃ than in In-rich films, and HSE06's 35% (from seven and eight levels), so both probably understate a fall in levels with Ga. Shallow forms may ionise in a larger cell, and are commonest in films with little Ga. We found no measured energy of H₂ in such a film, so that is unchecked. In crystalline ZnO, r²SCAN's harmonic H–H stretch was 1.4% under the one that measured lines imply."], "members": [{"member": "cell 1, site 86", "r²SCAN": 0.18, "HSE06": 0.28, "DD-PBE0": 0.26, "HISS": 0.18, "HSE06, relaxed": 0.28}, {"member": "cell 2, site 105", "r²SCAN": 0.29, "HSE06": 0.42, "DD-PBE0": 0.4, "HISS": 0.36, "HSE06, relaxed": 0.42}, {"member": "cell 3, site 142", "r²SCAN": 0.18, "HSE06": 0.3, "DD-PBE0": 0.29, "HISS": 0.26, "HSE06, relaxed": 0.32}, {"member": "cell 5, site 138", "r²SCAN": -0.1, "HSE06": -0.02, "DD-PBE0": -0.02, "HISS": -0.04, "HSE06, relaxed": -0.02}, {"member": "cell 6, site 132", "r²SCAN": 0.35, "HSE06": 0.42, "DD-PBE0": 0.4, "HISS": 0.29, "HSE06, relaxed": 0.43}, {"member": "cell 7, site 144", "r²SCAN": 0.24, "HSE06": 0.32, "DD-PBE0": 0.31, "HISS": 0.25, "HSE06, relaxed": 0.33}, {"member": "cell 8, site 95", "r²SCAN": -0.06, "HSE06": 0.02, "DD-PBE0": 0.02, "HISS": -0.02, "HSE06, relaxed": 0.02}], "agreement": {"margin": 0.05, "all methods": {"on_each_member's_sign": {"agree": 5, "disagree": 0, "too_close_to_tell": 2}, "on_each_pair's_order": {"agree": 13, "disagree": 1, "too_close_to_tell": 7}}, "HSE06 against r²SCAN": {"on_each_member's_sign": {"agree": 5, "disagree": 0, "too_close_to_tell": 2}, "on_each_pair's_order": {"agree": 15, "disagree": 0, "too_close_to_tell": 6}, "mean_difference": 0.0943, "mean_absolute_difference_as_percent_of_the_mean_size": 47.1, "mean_absolute_difference_in_changes_between_members_as_percent_of_their_mean_size": 13.3}, "DD-PBE0 against r²SCAN": {"on_each_member's_sign": {"agree": 5, "disagree": 0, "too_close_to_tell": 2}, "on_each_pair's_order": {"agree": 15, "disagree": 0, "too_close_to_tell": 6}, "mean_difference": 0.0829, "mean_absolute_difference_as_percent_of_the_mean_size": 41.4, "mean_absolute_difference_in_changes_between_members_as_percent_of_their_mean_size": 12.3}, "HISS against r²SCAN": {"on_each_member's_sign": {"agree": 5, "disagree": 0, "too_close_to_tell": 2}, "on_each_pair's_order": {"agree": 14, "disagree": 1, "too_close_to_tell": 6}, "mean_difference": 0.0286, "mean_absolute_difference_as_percent_of_the_mean_size": 22.9, "mean_absolute_difference_in_changes_between_members_as_percent_of_their_mean_size": 28.9}, "HSE06, relaxed against r²SCAN": {"on_each_member's_sign": {"agree": 5, "disagree": 0, "too_close_to_tell": 2}, "on_each_pair's_order": {"agree": 15, "disagree": 0, "too_close_to_tell": 6}, "mean_difference": 0.1, "mean_absolute_difference_as_percent_of_the_mean_size": 50.0, "mean_absolute_difference_in_changes_between_members_as_percent_of_their_mean_size": 14.2}}}, {"quantity": "the barrier of the lowest hop found at charge 0 (from H₂ to one H on metal and a hydroxyl), in eV", "methods_and_checks": ["Plane-wave PAW DFT, in periodic amorphous cells of about 72 metal atoms that a learned potential quenched and r²SCAN relaxed. r²SCAN found the structures, and the hybrids are single points there. DD-PBE0 has 1/ε∞ of exact exchange, and HISS is a double range-separated hybrid. \"HSE06, relaxed\" is no single point, but has each structure converged again in HSE06. At each charge DFT relaxed starting structures about the site, and for a full shell that stayed there a learned potential proposed more. The lowest form at the site was taken, which needn't be the lowest in the cell. Where hops were searched, it then settled, step by step, into any lower minimum that it reaches with its electrons kept, either over less than 0.2 eV or, if that minimum is no hop away, by a way no higher than its lowest hop. Values are for the settled form unless they say otherwise. Only intact H₂ was searched, and a split pair may lie lower. Its turning is treated as a harmonic vibration, which is crude in a wide void. A hop moves an O or H by over 1.5 Å to another site, or changes what an H is bonded to. It keeps any trapped electrons at every minimum and saddle on its way, and in r²SCAN has a barrier back of at least 0.15 eV. Its barrier is r²SCAN's highest saddle over the start, with no zero-point energy or correction for images. Where it has several, those within 0.1 eV of that one were tested too, and some lower ones, as where its prefactor is large. Its rate adds the waiting time over any of them that lengthens the wait by a quarter or more in some method. An untested one may still be the slowest. A rate is along that one way, and counts no time in any minimum but the start. A hop's end may fall further. A single hop may be undone, so these aren't the activation energies of diffusion. A hop is a site's lowest of its sort in r²SCAN, even where the defect would sooner ionise. A site has no value where none of that sort was converged, and may have none where its search suggests a lower one, so those that have one needn't be typical. Nor has it one in a method in which the hop is shallow, with a filled level at its start or a counted saddle over the conduction edge or within 0.3 eV of it. Against the RPA at the same structures, 36 barriers of defects with H were on average 12% lower in r²SCAN, and 7 to 8% in HSE06 and DD-PBE0, while HISS's scattered by 12%. For 24 of bare vacancies, the root mean square difference was 5% in HSE06 and DD-PBE0, 10% in r²SCAN and 14% in HISS. Converged again in cells eight times as large, in r²SCAN at the lower cutoff, 61 barriers moved by 0.10 eV (root mean square; 12% of their mean), and most where the defect rearranges the film widely. Nine more had saddles whose filled level lay over r²SCAN's conduction edge or within 0.3 eV of it, and at least four of those ionised. Even with their electrons kept at the defect, the nine fell by 25% on average (17% in HSE06 at those structures), and two by over 75%. We found no measured barrier or rate that is known to be this defect's, so these values are unchecked. Models of films' anneals and transistors' drift that were built on like calculations have missed their tests against measurements."], "members": [{"member": "cell 1, site 86", "r²SCAN": 0.27, "HSE06": 0.28, "DD-PBE0": 0.29, "HISS": 0.37, "HSE06, relaxed": 0.28}, {"member": "cell 2, site 105", "r²SCAN": 0.75, "HSE06": 0.76, "DD-PBE0": 0.78, "HISS": 0.93, "HSE06, relaxed": 0.77}, {"member": "cell 3, site 142", "r²SCAN": 0.63, "HSE06": 0.66, "DD-PBE0": 0.69, "HISS": 0.82, "HSE06, relaxed": 0.66}, {"member": "cell 5, site 138", "r²SCAN": 0.59, "HSE06": 0.6, "DD-PBE0": 0.61, "HISS": 0.69, "HSE06, relaxed": 0.6}, {"member": "cell 6, site 132", "r²SCAN": 0.41, "HSE06": 0.44, "DD-PBE0": 0.45, "HISS": 0.56, "HSE06, relaxed": 0.44}, {"member": "cell 7, site 144", "r²SCAN": 0.29, "HSE06": 0.35, "DD-PBE0": 0.37, "HISS": 0.49, "HSE06, relaxed": 0.35}, {"member": "cell 8, site 95", "r²SCAN": 0.57, "HSE06": 0.61, "DD-PBE0": 0.63, "HISS": 0.75, "HSE06, relaxed": 0.61}], "agreement": {"margin": 0.05, "all methods": {"on_each_member's_sign": {"agree": 7, "disagree": 0}, "on_each_pair's_order": {"agree": 17, "disagree": 0, "too_close_to_tell": 4}}, "HSE06 against r²SCAN": {"on_each_member's_sign": {"agree": 7, "disagree": 0}, "on_each_pair's_order": {"agree": 17, "disagree": 0, "too_close_to_tell": 4}, "mean_difference": 0.0271, "mean_absolute_difference_as_percent_of_the_mean_size": 5.4, "mean_absolute_difference_in_changes_between_members_as_percent_of_their_mean_size": 10.0}, "DD-PBE0 against r²SCAN": {"on_each_member's_sign": {"agree": 7, "disagree": 0}, "on_each_pair's_order": {"agree": 18, "disagree": 0, "too_close_to_tell": 3}, "mean_difference": 0.0443, "mean_absolute_difference_as_percent_of_the_mean_size": 8.8, "mean_absolute_difference_in_changes_between_members_as_percent_of_their_mean_size": 12.6}, "HISS against r²SCAN": {"on_each_member's_sign": {"agree": 7, "disagree": 0}, "on_each_pair's_order": {"agree": 18, "disagree": 0, "too_close_to_tell": 3}, "mean_difference": 0.157, "mean_absolute_difference_as_percent_of_the_mean_size": 31.3, "mean_absolute_difference_in_changes_between_members_as_percent_of_their_mean_size": 22.2}, "HSE06, relaxed against r²SCAN": {"on_each_member's_sign": {"agree": 7, "disagree": 0}, "on_each_pair's_order": {"agree": 17, "disagree": 0, "too_close_to_tell": 4}, "mean_difference": 0.0286, "mean_absolute_difference_as_percent_of_the_mean_size": 5.7, "mean_absolute_difference_in_changes_between_members_as_percent_of_their_mean_size": 9.6}}}, {"quantity": "the barrier of the lowest hop found at charge 0 (H₂ moves to another place), in eV", "methods_and_checks": ["Plane-wave PAW DFT, in periodic amorphous cells of about 72 metal atoms that a learned potential quenched and r²SCAN relaxed. r²SCAN found the structures, and the hybrids are single points there. DD-PBE0 has 1/ε∞ of exact exchange, and HISS is a double range-separated hybrid. \"HSE06, relaxed\" is no single point, but has each structure converged again in HSE06. At each charge DFT relaxed starting structures about the site, and for a full shell that stayed there a learned potential proposed more. The lowest form at the site was taken, which needn't be the lowest in the cell. Where hops were searched, it then settled, step by step, into any lower minimum that it reaches with its electrons kept, either over less than 0.2 eV or, if that minimum is no hop away, by a way no higher than its lowest hop. Values are for the settled form unless they say otherwise. Only intact H₂ was searched, and a split pair may lie lower. Its turning is treated as a harmonic vibration, which is crude in a wide void. A hop moves an O or H by over 1.5 Å to another site, or changes what an H is bonded to. It keeps any trapped electrons at every minimum and saddle on its way, and in r²SCAN has a barrier back of at least 0.15 eV. Its barrier is r²SCAN's highest saddle over the start, with no zero-point energy or correction for images. Where it has several, those within 0.1 eV of that one were tested too, and some lower ones, as where its prefactor is large. Its rate adds the waiting time over any of them that lengthens the wait by a quarter or more in some method. An untested one may still be the slowest. A rate is along that one way, and counts no time in any minimum but the start. A hop's end may fall further. A single hop may be undone, so these aren't the activation energies of diffusion. A hop is a site's lowest of its sort in r²SCAN, even where the defect would sooner ionise. A site has no value where none of that sort was converged, and may have none where its search suggests a lower one, so those that have one needn't be typical. Nor has it one in a method in which the hop is shallow, with a filled level at its start or a counted saddle over the conduction edge or within 0.3 eV of it. Against the RPA at the same structures, 36 barriers of defects with H were on average 12% lower in r²SCAN, and 7 to 8% in HSE06 and DD-PBE0, while HISS's scattered by 12%. For 24 of bare vacancies, the root mean square difference was 5% in HSE06 and DD-PBE0, 10% in r²SCAN and 14% in HISS. Converged again in cells eight times as large, in r²SCAN at the lower cutoff, 61 barriers moved by 0.10 eV (root mean square; 12% of their mean), and most where the defect rearranges the film widely. Nine more had saddles whose filled level lay over r²SCAN's conduction edge or within 0.3 eV of it, and at least four of those ionised. Even with their electrons kept at the defect, the nine fell by 25% on average (17% in HSE06 at those structures), and two by over 75%. We found no measured barrier or rate that is known to be this defect's, so these values are unchecked. Models of films' anneals and transistors' drift that were built on like calculations have missed their tests against measurements."], "members": [{"member": "cell 1, site 86", "r²SCAN": 0.99, "HSE06": 0.97, "DD-PBE0": 0.96, "HISS": 0.98, "HSE06, relaxed": 0.97}, {"member": "cell 2, site 105", "r²SCAN": 0.99, "HSE06": 0.99, "DD-PBE0": 1.0, "HISS": 1.07, "HSE06, relaxed": 0.99}, {"member": "cell 3, site 142", "r²SCAN": 1.43, "HSE06": 1.45, "DD-PBE0": 1.46, "HISS": 1.58, "HSE06, relaxed": 1.44}, {"member": "cell 5, site 138", "r²SCAN": 1.14, "HSE06": 1.15, "DD-PBE0": 1.14, "HISS": 1.15, "HSE06, relaxed": 1.15}, {"member": "cell 6, site 132", "r²SCAN": 0.54, "HSE06": 0.55, "DD-PBE0": 0.55, "HISS": 0.57, "HSE06, relaxed": 0.55}, {"member": "cell 7, site 144", "r²SCAN": 0.66, "HSE06": 0.7, "DD-PBE0": 0.7, "HISS": 0.72, "HSE06, relaxed": 0.7}], "agreement": {"margin": 0.05, "all methods": {"on_each_member's_sign": {"agree": 6, "disagree": 0}, "on_each_pair's_order": {"agree": 14, "disagree": 0, "too_close_to_tell": 1}}, "HSE06 against r²SCAN": {"on_each_member's_sign": {"agree": 6, "disagree": 0}, "on_each_pair's_order": {"agree": 14, "disagree": 0, "too_close_to_tell": 1}, "mean_difference": 0.01, "mean_absolute_difference_as_percent_of_the_mean_size": 1.7, "mean_absolute_difference_in_changes_between_members_as_percent_of_their_mean_size": 6.1}, "DD-PBE0 against r²SCAN": {"on_each_member's_sign": {"agree": 6, "disagree": 0}, "on_each_pair's_order": {"agree": 14, "disagree": 0, "too_close_to_tell": 1}, "mean_difference": 0.01, "mean_absolute_difference_as_percent_of_the_mean_size": 2.1, "mean_absolute_difference_in_changes_between_members_as_percent_of_their_mean_size": 7.5}, "HISS against r²SCAN": {"on_each_member's_sign": {"agree": 6, "disagree": 0}, "on_each_pair's_order": {"agree": 14, "disagree": 0, "too_close_to_tell": 1}, "mean_difference": 0.0533, "mean_absolute_difference_as_percent_of_the_mean_size": 5.9, "mean_absolute_difference_in_changes_between_members_as_percent_of_their_mean_size": 17.7}, "HSE06, relaxed against r²SCAN": {"on_each_member's_sign": {"agree": 6, "disagree": 0}, "on_each_pair's_order": {"agree": 14, "disagree": 0, "too_close_to_tell": 1}, "mean_difference": 0.00833, "mean_absolute_difference_as_percent_of_the_mean_size": 1.6, "mean_absolute_difference_in_changes_between_members_as_percent_of_their_mean_size": 5.6}}}]}